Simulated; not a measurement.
{"film": "amorphous In–Zn oxide (In:Zn = 1:2)", "defect": "one H in an oxygen vacancy", "method": "Plane-wave PAW DFT in VASP 6.6.1, with the potentials In_d, Ga_d_GW, Zn, O and H, at 450 eV, in a periodic amorphous cell of about 72 metal atoms, made self-consistent at the one k-point (¼, ¼, ¼). Each run begins with a rough one in PBEsol, which in a charged cell gives a BRMIX warning, as it starts from neutral atoms. Every run is a single point at a structure that r²SCAN relaxed in our DFT code, in a cell that a learned potential had quenched. A defect's structure is a minimum from a search about one site. It needn't be the lowest there, nor its charge the stable one. The cell has one defect for about 100 O, and a uniform background cancels any charge. Its O are matched to the perfect film's by the least movement, which also names any vacant site, and a distance from the defect is from the nearest of that site and its H. r²SCAN and LAK are meta-GGAs, and HSE06 is a screened hybrid. A shift is a core electron's binding energy, as XPS sees it, less its element's mean in the perfect cell. An initial-state shift has no hole, and is that of the depth of r²SCAN's 1s level, for the metals too. A shift with the hole comes from the cost in total energy of taking an electron from one atom's O 1s, In 3d, Ga 2p or Zn 2p shell and out of the cell, while the valence electrons relax, without spin, and the atoms and the other core electrons are held. That cost less the 1s level's depth is set against its mean over eight O, or two atoms of that metal, drawn at random from the perfect cell, and the difference is added to the initial-state shift. A defect's cell is aligned with the perfect one on the levels of the half of the atoms that lie furthest from the defect. The atoms described are any hydroxyl's O, the nearest metal to any H on metal and, where electrons are trapped, the nearby metal or pair of metals whose spheres gain most s electrons in r²SCAN. Beside an H, those must also match the metals that hold the electrons in our DFT code. If that leaves no O or no metal, the most changed one is added, which is that within 4 Å whose 1s level the defect moves most, up or down. In, Ga and Zn count as bonded to O within 2.65, 2.35 and 2.5 Å, and to H within 2.45, 2.2 and 2.25, and H to O within 1.3.", "film's_making": "The film is modelled by 7 cubic, periodic and stoichiometric cells of 156 atoms, with no surface and no hydrogen of their own. A learned potential cooled each from a melt, at 10 K/ps from 1,900 to 700 K, at no pressure. 1 more of this film's cells was dropped for beginning to crystallise. r²SCAN relaxed the cells to zero pressure, though a cube keeps a shear stress of about 1 GPa, and aged them: it put a vacancy (neutral, and +2) or a proton at each O, or a hydride beside each metal atom, relaxed, undid that and relaxed again, and kept any form that was over 0.04 eV lower with no O–O or metal–metal bond. A wider search can still find lower ones. A sputtered or ALD film isn't made so, and its structure may differ.", "known_errors": "An initial-state shift can have the wrong sign beside a defect: in our first 450 or so defects, r²SCAN's hole added 0.4 to 1.0 eV at a hydroxyl, and took 0.3 to 1.0 eV from a metal with trapped electrons, 0.2 ± 0.1 from a hydride's metal and 0.1 ± 0.2 from an O beside a vacancy. Beside a charged defect that was alone, with no free carriers, the shifts would be roughly 0.2 eV higher for each positive charge and lower for each negative one, which can be 100% of them, and that isn't added. The few drawn atoms leave the zero of the shifts with a hole unsure by about 0.04 eV, or 8% of a shift of 0.5 eV. In five defects' cells, a cutoff of 600 eV or four k-points moved r²SCAN's shifts by at most 0.01 eV, or 2% of their mean size. Between gases, such shifts were within about 5% of those of PySCF with all electrons, though each metal had only two or three gases. No larger cell was tried, and no second code has repeated a film.", "lab_check": "Against hydroxyls' measured O 1s shifts in eight crystalline hydroxides and oxyhydroxides, r²SCAN's were 14% (0.16 eV) off on average, mostly too small, which passes our bar of 25%. LAK's and HSE06's were 12% off. In amorphous InGaZnO₄, ZnGa₂O₄ and ZnAl₂O₄, seven separations of O 1s from a metal's line, less the same in that metal's own oxide, were 92% (0.23 eV) off in r²SCAN, which misses that bar, though the sources themselves scatter by 0.1 to 0.3 eV. The shifts of metal–metal bonds in GaSe and InSe had the right sign and were 33% too small, but are too few for a test. No shift at a vacancy or a hydride was checked.", "series": "XPS shifts: single H atoms in oxygen vacancies in amorphous In–Zn oxide (In:Zn = 1:2)", "cell": {"name": "cell 1, site 143", "atoms_with_no_defect": "In24 Zn48 O84", "side_Å": 12.46, "film's_density_g/cm³": 6.17}, "charge": "−1", "hydrogen_is": "H on metal", "metals_about_the_vacant_site_in_the_perfect_film": "In2Zn2", "atoms_within_4_Å_of_the_defect_or_described_below,_by_their_numbers_in_this_cell,_xyz_in_Å": "the vacant site: 1.03 -0.85 0.36; H 155: 0.00 0.00 0.00; Zn 29: 0.00 -0.76 -1.43; In 5: 0.16 -2.42 0.82; Zn 25: 0.96 0.96 1.39; In 21: 2.94 -1.57 1.10; O 136: -1.07 1.04 1.87; O 141: 2.89 0.58 1.12; Zn 51: -1.89 1.71 0.28; O 154: 1.13 0.54 -2.36; O 144: 0.14 -2.71 -1.50; O 132: 0.88 2.68 0.51; O 133: -0.40 -1.74 2.80; O 110: -2.03 -2.04 0.79; Zn 56: -1.96 -0.71 2.23; O 81: -1.19 2.41 -1.46; O 103: -1.83 -1.06 -2.25; In 16: 1.03 2.52 -1.52; O 121: 3.68 -1.69 -1.32; O 90: -3.17 0.55 -0.64; Zn 67: -3.04 -1.45 -0.73; Zn 70: 2.66 -0.81 -2.75; Zn 31: 1.04 -0.98 3.91; In 18: -2.19 0.97 -2.66; O 111: 2.73 -1.85 3.36; O 143: 1.11 0.95 3.50; O 102: 3.31 -3.75 0.92; O 107: 0.20 -4.59 0.79", "about_this_form": ["In r²SCAN this form's highest filled level lies over the conduction edge or within 0.3 eV of it, so in a larger cell the band may take its electrons.", "Its H is bonded as at charge +1, and metals nearby trap the two further electrons. Except in Ga-rich films with no In, such forms nearly always lie over their site's form at +1 in HSE06, even with the Fermi level at the conduction edge."], "atoms": [{"line": "O 1s of atom 141", "is": "the most changed O within 4 Å", "neighbours_(and_how_many_O_each_metal_has)": "Zn at 1.99 Å (4 O), In at 2.08 Å (5 O), In at 2.14 Å (5 O)", "from_the_defect_Å": 2.47, "in_the_perfect_film": "In at 2.04 Å (5 O), Zn at 2.07 Å (5 O), In at 2.09 Å (6 O)", "moved_from_there_Å": 0.26, "initial-state_shift_in_r²SCAN_eV": -0.38, "of_which_the_change_from_the_perfect_film_eV": 0.24, "shift_with_the_hole_eV": {"r²SCAN": -0.56, "LAK": -0.59, "HSE06": -0.61}}, {"line": "Zn 2p of atom 29", "is": "the nearest metal to an H on metal", "neighbours": "O at 1.96, 1.96 and 2.03 Å; H at 1.62 Å; nearest metal In at 2.80 Å", "from_the_defect_Å": 1.62, "in_the_perfect_film": "O at 1.93, 1.96, 1.99 and 2.04 Å; nearest metal Zn at 2.82 Å", "moved_from_there_Å": 0.3, "initial-state_shift_in_r²SCAN_eV": 0.57, "of_which_the_change_from_the_perfect_film_eV": 0.3, "shift_with_the_hole_eV": {"r²SCAN": 0.07, "LAK": -0.03, "HSE06": -0.02}}, {"line": "In 3d of atom 5", "is": "a metal with a share of the trapped electrons", "neighbours": "O at 2.16, 2.17, 2.22 and 2.34 Å; nearest metal Zn at 2.80 Å", "from_the_defect_Å": 1.85, "in_the_perfect_film": "O at 2.09, 2.11, 2.12, 2.18 and 2.24 Å; nearest metal Zn at 2.83 Å", "moved_from_there_Å": 0.29, "s_electrons_gained_in_r²SCAN": 0.12, "initial-state_shift_in_r²SCAN_eV": 0.09, "of_which_the_change_from_the_perfect_film_eV": 0.28, "shift_with_the_hole_eV": {"r²SCAN": -0.69, "LAK": -0.73, "HSE06": -0.79}}, {"line": "In 3d of atom 21", "is": "a metal with a share of the trapped electrons", "neighbours": "O at 2.14, 2.20, 2.22, 2.30 and 2.53 Å; nearest metal In at 2.93 Å", "from_the_defect_Å": 2.17, "in_the_perfect_film": "O at 2.09, 2.13, 2.16, 2.23, 2.36 and 2.36 Å; nearest metal Zn at 3.08 Å", "moved_from_there_Å": 0.33, "s_electrons_gained_in_r²SCAN": 0.11, "initial-state_shift_in_r²SCAN_eV": -0.11, "of_which_the_change_from_the_perfect_film_eV": 0.08, "shift_with_the_hole_eV": {"r²SCAN": -0.78, "LAK": -0.82, "HSE06": -0.88}}], "other_atoms_within_4_Å": {"columns": "the atom (and its neighbours), its distance from the defect in Å, its initial-state shift in r²SCAN, and the change in that from the perfect film, in eV", "rows": ["Zn 25 (4 O and 1 H, was 5 O) 1.94 -0.09 0.62", "O 136 (InZn3) 2.39 -0.20 0.02", "Zn 51 (4 O) 2.56 -0.15 -0.01", "O 154 (InZn3) 2.67 0.29 -0.13", "O 144 (In2Zn2) 2.78 -0.47 0.06", "O 132 (InZn2) 2.87 -0.31 -0.01", "O 133 (InZn3) 2.96 -0.41 -0.06", "O 110 (InZn3) 2.98 -0.33 -0.04", "Zn 56 (4 O) 3.05 -0.42 -0.01", "O 81 (In2Zn2) 3.05 0.23 -0.01", "O 103 (In2Zn2) 3.09 0.04 -0.08", "In 16 (5 O) 3.12 0.22 0.07", "O 121 (In2Zn2) 3.26 0.19 -0.16", "O 90 (In2Zn2) 3.28 -0.28 -0.01", "Zn 67 (5 O, was 4 O) 3.45 0.10 -0.03", "Zn 70 (4 O) 3.52 -0.09 -0.14", "Zn 31 (4 O) 3.55 -0.23 0.02", "In 18 (5 O) 3.58 0.31 0.06", "O 111 (In2Zn2) 3.59 -0.28 0.02", "O 143 (InZn3) 3.62 0.38 0.02", "O 102 (In2Zn2, was In2Zn) 3.73 -0.34 -0.12", "O 107 (InZn3) 3.85 0.17 0.03"]}, "initial-state_shifts_in_r²SCAN_of_the_cell's_83_O": {"mean_change_from_the_perfect_film_of_the_15_within_4_Å_eV": -0.01, "greatest_eV": {"here": 0.59, "at_the_same_sites_in_the_perfect_film": 0.64}, "number_over_+0.8_eV": {"here": 0, "at_the_same_sites_in_the_perfect_film": 0}}, "rough_addition_to_the_shifts_beside_the_defect_if_it_were_alone,_with_no_background_or_free_carriers,_as_a_point_charge_in_the_film's_calculated_static_permittivity_eV": -0.19, "mean_seconds_for_one_hole_on_16_vCPUs,_with_the_last_two_starting_from_r²SCAN's_orbitals": {"the start in PBEsol": 297, "r²SCAN": 413, "LAK": 420, "HSE06": 2532}, "run_times": ["r²SCAN ground state, with core levels and field gradients, in VASP, 2 runs (156 atoms): 465 to 585 s each on 16 vCPUs (AMD EPYC).", "single points with a core hole in r²SCAN, then LAK, then HSE06, in VASP, 4 runs (156 atoms): 2,866 to 4,408 s each on 16 vCPUs (AMD EPYC).", "LAK ground state, with core levels and field gradients, in VASP (156 atoms): 735 s on 16 vCPUs (AMD EPYC).", "HSE06 ground state, with core levels and field gradients, in VASP (156 atoms): 2,573 s on 16 vCPUs (Intel Xeon)."]}